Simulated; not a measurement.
{"formula": "Si2(CN2)N2", "space_group": "Aea2", "property": "point defect", "of": {"defect": "Ru on C's site"}, "method": {"name": "DD-RSH-CAM supercell at one k-point, with the atoms relaxed from where r²SCAN left them after a search in PBEsol, and corrected for its size, with r²SCAN's changes of energy in a larger supercell of 168 atoms", "program": "VASP 6.6.1, with our DFT code for the band gap and the permittivities, and pydefect 0.10.1 for the correction", "known_error": "Only four levels of V to Ni in semiconductors were checked, which were 0.5 eV from measured ones on average and up to 1.2; those tests had no larger supercell, no relaxation in the hybrid and no 4d or 5d guest. This method failed a later check on impurities of many sorts, though it would have passed without the cases in Ge. It missed 6 of 24 measured levels, and we allowed at most a fifth. With each missed one put at a band edge, it was off by 19% of the gap on average, and a guess of mid-gap by 28%. That leaves out 82 more, which it hadn't settled or hadn't been run for. Of the 17 in hosts other than Ge it missed 3, and was off by 14%, against that guess's 25%."}, "notes": ["Charges from +2 to −4 were calculated, in a supercell of 84 atoms whose images lie 10.9 Å apart. There, at one mean-value k-point, away from Γ, VASP relaxed 34 defect structures with PBEsol, and then, with r²SCAN, the best at each charge that the defect held. A relaxation stops, often at its first step in the second functional, once it is predicted to gain under 4 meV more in the first or 8 meV in the second, and that gain is counted. One that runs out of steps may have up to 50 meV left. The size correction (after Kumagai and Oba) uses a static permittivity of 4.9 to 8.8 by axis.", "Where Ru has a partly filled d or f shell, its levels are less sure, since its starting structures and spins come from semilocal functionals, and a hybrid too can misplace such a shell.", "Each charge's spin was chosen at a k-point that splits degenerate levels, and in PBEsol unless another came close there, so a higher one may be the true one. Only the nearest neighbours are listed, so longer bonds may be left out.", "The remaining notes are on the crystal's structure and ground state.", "The gap in r²SCAN is typically 20 to 30% too narrow, by our tests."], "caution": "Some of these results are doubtful; see the notes after them.", "structure": {"cell": {"a": 5.469, "b": 13.925, "c": 4.85}, "sites": [["Si", "8b", 0.0971, 0.2023, 0], ["C", "4a", 0, 0, 0.0489], ["N", "8b", 0.0286, 0.0856, 0.0551], ["N", "8b", 0.1257, 0.2281, 0.6543]], "relaxed_in": "r²SCAN", "starting_structure": "a calculated one from the Materials Project"}, "values": {"host_band_gap_eV": 7.46, "stable_charges": null, "transition_levels": [{"charges": "+2/+1", "above_valence_band_eV": 0.4, "below_conduction_band_eV": 7.06}, {"charges": "+1/-1", "above_valence_band_eV": null, "below_conduction_band_eV": null}, {"charges": "-1/-2", "above_valence_band_eV": 5.48, "below_conduction_band_eV": 1.98}, {"charges": "-2/-3", "above_valence_band_eV": 6.2, "below_conduction_band_eV": 1.26}, {"charges": "-3/-4", "above_valence_band_eV": 6.26, "below_conduction_band_eV": 1.2}]}, "ground_state": {"method": "r²SCAN", "program": "our DFT code", "energy_above_hull_meV_per_atom": 85, "magnetic_order": "none"}, "notes_on_the_results": {"notes": ["VASP then relaxed the perfect cell and seven of the defect's structures in DD-RSH-CAM, on the same lattice. The perfect cell's atoms moved by up to 0.06 Å, which gained 0.23 eV, and the defect's structures were given the same moves beforehand. The valence-band top is the perfect cell's highest level, moved by r²SCAN's step from its k-point to the true top. The gap of 7.46 eV is DD-RSH-CAM's by our DFT code on r²SCAN's structure, plus the 0.02 eV by which relaxing widened it at the cell's k-point. DD-RSH-CAM's share of exact exchange falls from 100% at short range to 30% at long range, which is the inverse of the crystal's electronic permittivity, and is half way between at 0.4 Å.", "At a charge of 0 it was run only without spin, between two states that have spin. So a lower state there may have been missed, and the level that skips it isn't settled.", "At a charge of 0 the relaxation missed a lower structure, that of the next charge, so its levels aren't settled.", "With r²SCAN, VASP also relaxed the states that are stable or nearly so in a larger supercell, of 168 atoms whose images lie 13.9 Å apart, and corrected them likewise. That changed their energies by −0.06 eV at +2, −0.02 eV at +1, −0.02 eV at 0, −0.01 eV at −1, +0.07 eV at −2, −0.14 eV at −3 and −0.03 eV at −4. DD-RSH-CAM wasn't run in that cell, and its energies at those charges are given the same changes. A still larger cell might move a level by up to as much again, either way.", "As the Fermi level rises through the gap, the defect's charge seems to go from +2 to +1, then −1, then −2, then −3, then −4. (+2/+1) lies 0.40 eV above the valence-band top and 7.06 eV below the conduction-band bottom. (+1/−1) isn't settled, and came out 3.36 eV above the valence-band top and 4.10 eV below the conduction-band bottom. It takes more than one electron at once (negative U), and there the charge 0 lies 0.21 eV higher. (−1/−2) lies 5.48 eV above the valence-band top and 1.98 eV below the conduction-band bottom. (−2/−3) lies 6.20 eV above the valence-band top and 1.26 eV below the conduction-band bottom. (−3/−4) lies 6.26 eV above the valence-band top and 1.20 eV below the conduction-band bottom.", "Counting from the valence-band top, the study from r²SCAN's energies, in HSE06's gap of 5.8 eV, has (+2/+1) at 0.19 eV; (+1/0) at 2.18 eV; (0/−1) at 2.60 eV; (−1/−2) at 4.36 eV; (−2/−3) at 4.97 eV; (−3/−4) at 5.46 eV. That puts (+2/+1) 5.58 eV, (+1/0) 3.59 eV, (0/−1) 3.18 eV, (−1/−2) 1.41 eV, (−2/−3) 0.80 eV and (−3/−4) 0.31 eV below HSE06's conduction-band bottom.", "At a charge of −2, it has 2 N at 1.67 to 1.81 Å, where C had 2 N at 1.19 Å, and lies 1.0 Å off the site, and one N atom has moved 2.2 Å away from the defect's site. At a charge of −3, with one unpaired electron and 67% of the atoms' spin on one Ru, it has 2 N at 1.85 to 1.94 Å and 1 C at 1.98 Å, where C had 2 N at 1.19 Å, and lies 1.6 Å off the site, and one N atom has moved 1.2 Å away from the defect's site. At a charge of −1, with one unpaired electron and 65% of the atoms' spin on one Ru, it has 2 N at 1.74 to 1.77 Å and 1 C at 2.01 Å, where C had 2 N at 1.19 Å, and lies 1.2 Å off the site. At a charge of −4, it has 2 N at 1.88 to 2.03 Å and 2 C at 1.94 to 2.15 Å, where C had 2 N at 1.19 Å, and lies 1.8 Å off the site, and one N atom has moved 1.3 Å away from the defect's site. At a charge of +1, with one unpaired electron and 93% of the atoms' spin on one Ru and one N, it has 2 N at 1.67 Å, where C had 2 N at 1.19 Å, and lies 1.1 Å off the site.", "At a charge of 0 it can rearrange, but the best such structure that was found misses being stable by 0.21 eV where it comes nearest: it has 2 N at 1.60 to 1.79 Å, where C had 2 N at 1.19 Å, and lies 0.9 Å off the site, and one N atom has moved 1.7 Å off its site.", "The defect's own relaxation in DD-RSH-CAM gained 0.35 eV at +2, 0.11 eV at +1, 0.15 eV at 0, 0.15 eV at −1, 0.13 eV at −2, 0.32 eV at −3 and 0.28 eV at −4.", "The following capture's numbers are only for information, and aren't settled, since one of its two states isn't counted as stable. At a charge of +1 the defect can capture an electron from the conduction-band bottom, which frees 3.90 eV. Its luminescence isn't settled, since with the atoms held the charge of 0 came out below its relaxed state, so these numbers are only for information. The relaxation is −0.49 eV within the cell, and −0.21 eV with the correction for its size, which would put the emission's peak at 4.11 eV. This capture is at the level (+1/0), 3.57 eV above the valence-band top and 3.90 eV below the conduction-band bottom. That isn't among the levels above, since the state at a charge of 0 misses being stable by 0.21 eV where it comes nearest. In that state, it has 2 N at 1.60 to 1.79 Å, where C had 2 N at 1.19 Å, and lies 0.9 Å off the site, and one N atom has moved 1.7 Å off its site.", "The charge −3 is stable by only 0.03 eV, which is within this method's error, so it may not be stable at all. In the study in r²SCAN, the last hole at a charge of +2 is bound hardly more deeply, if at all, than one that traps itself in the perfect crystal, which gains 0.30 eV with its self-interaction avoided. So it may belong or pass to the host, and that charge may not be stable. In the study in r²SCAN, the last electron at a charge of −2, −3 and −4 is bound hardly more deeply, if at all, than one that traps itself in the perfect crystal, which gains 1.38 eV with its self-interaction avoided. So it may belong or pass to the host, and those charges may not be stable.", "The functionals r²SCAN and HSE06 agree that this defect can turn positive (a donor level) or negative (an acceptor level), but not on its charges: in r²SCAN it is stable at a charge of +2, +1, 0, −1, −2, −3 and −4; in HSE06 at +1, 0, −1, −2, −3 and −4. A level counts here however deep it is, and needn't dope the crystal. The defect has no settled list of charges in DD-RSH-CAM. Of the levels that can be compared, (−3/−4) differs most: r²SCAN, HSE06 and DD-RSH-CAM put it 95%, 92% and 84% of the way up their gaps, and differ by 11% of the gap. Levels that aren't settled in DD-RSH-CAM are left out of this comparison, and the functionals may differ more on those. These results aren't independent: each hybrid starts from r²SCAN's structures and spins and tries no other charge, and r²SCAN takes HSE06's band edges.", "Across a series of dopants on C's site in this crystal, r²SCAN, HSE06 and DD-RSH-CAM only partly agree on the trend of the levels that all three give as values. Among 9 dopants, 21 pairs of those levels have the same charges and lie at least 5% of the gap apart in some functional, and all three put 16 of these pairs in the same order. That leaves out any level that one of them doesn't settle, on which they may agree less. On whether a dopant can turn positive, negative, both or neither anywhere in the gap, they agree for 4 of the 6 whose stable charges all three give."]}, "run_times": {"this_property": ["Our DFT code, r²SCAN DFPT permittivity and Born charges with their ground state (14 atoms, 75 k-points, further k-points of its own for the field's response): 8 s on 16 vCPUs (AMD EPYC).", "Our DFT code, RPA@r²SCAN dielectric matrix at one q-point with its ground state (14 atoms, 6 k-points, 770 empty bands, 150 eV screening cutoff): 28 s on 16 vCPUs (AMD EPYC).", "Our DFT code, DD-RSH-CAM single point (14 atoms, 36 k-points): 24 s on 16 vCPUs (AMD EPYC).", "Our DFT code, DD-RSH-CAM's screened stand-in single point with band energies (14 atoms, 36 k-points, bands at 5 k-points): 42 s on 16 vCPUs (AMD EPYC).", "Our DFT code, r²SCAN single point (14 atoms, 75 k-points): 8 s on 4 vCPUs (AMD EPYC).", "Our DFT code, HSE06 single point with band energies (14 atoms, 36 k-points, bands at 5 k-points): 26 s on 16 vCPUs (AMD EPYC).", "Our DFT code, r²SCAN single point with band energies (14 atoms, 144 k-points, bands at 4 k-points): 12 s on 4 vCPUs (AMD EPYC).", "Our DFT code, r²SCAN DFPT Γ-point phonons, permittivity and Born charges with their ground state (14 atoms, 75 k-points, further k-points of its own for the field's response): 12 s on 16 vCPUs (AMD EPYC).", "pydefect, finite-size charge corrections, 48 runs: 1 to 5 s each on 4 vCPUs (AMD EPYC), summing to 1.8 min.", "Its runs, timed or not, include those on the perfect crystal, and the semilocal search for the defect's structures."]}}